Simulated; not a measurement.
{"formula": "Ca2YSbO6", "space_group": "R3", "property": "band gap", "method": {"name": "HSE06, without phonons or spin–orbit coupling, but for the values that name the coupling", "program": "dft", "known_error": "In our tests on crystals other than halides to which it gave 4 to 6 eV, HSE06 missed 14 measured band gaps by 0.4 eV on average, nearly always too narrow, and 28 edges of absorption by as much, either way."}, "notes": ["The change that spin–orbit coupling makes to the gap is from HSE06 made self-consistent with it.", "Coordinates of k are in the reciprocal axes of the conventional cell."], "values": {"band_gap_eV": 5.63, "gap_type": "indirect", "valence_top_at": "zone-boundary point k = (0.5, 0, 0.5)", "conduction_bottom_at": "Γ", "least_direct_gap_eV": 5.88, "least_direct_gap_at": "Γ", "band_gap_with_spin_orbit_eV": 5.63, "least_direct_gap_with_spin_orbit_eV": 5.87}, "structure": {"cell": {"a": 5.688, "c": 14.411}, "sites": [["Ca", "3a", 0, 0, 0], ["Ca", "3a", 0, 0, 0.4979], ["Y", "3a", 0, 0, 0.2253], ["Sb", "3a", 0, 0, 0.7195], ["O", "9b", 0.0085, 0.4051, 0.4576], ["O", "9b", 0.0816, 0.711, 0.2993]], "relaxed_in": "r²SCAN", "starting_structure": "a calculated one from the Alexandria database"}, "ground_state": {"method": "r²SCAN", "program": "dft", "energy_above_hull_meV_per_atom": 22, "band_gap_eV": 4.6, "band_gap_with_spin_orbit_eV": 4.6, "magnetic_order": "none"}, "notes_on_the_results": {"notes": ["The remaining notes are on the crystal's structure and ground state.", "The crystal lies 22 meV per atom above another structure of this formula, one from our own calculations in space group P2_1/c."]}, "run_times": {"this_property": ["HSE06 single point with band energies, 2 runs (10 atoms): 8 s (3×3×3 k-mesh, bands at 1 k-point) and 14 s (50 k-points, bands at 2 k-points) on 16 vCPUs (AMD EPYC).", "HSE06+SOC single point with band energies (10 atoms, 3×3×3 k-mesh, bands at 1 k-point): 42 s on 16 vCPUs (AMD EPYC).", "Together these used 17 vCPU-minutes."]}}